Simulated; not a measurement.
{"formula": "Tl2CN2", "space_group": "P-1", "property": "orbital make-up of the electronic states", "method": {"name": "r²SCAN+rVV10, with Löwdin's projections of the states", "program": "our DFT code", "known_error": "In our tests on 61 crystals, our DFT code and VASP agreed within 0.05 eV on a centre and 1 point on a share nine times in ten, but another choice of orbitals often changes a share by 10 to 60% of itself, and typically moves a centre by 0.1 eV, or by 0.3 for an early metal's d and 0.7 for a metal's p."}, "notes": ["Our DFT code projects the states on free atoms' orbitals, made orthogonal by Löwdin's method, and our own script averages over energy, so counts and shares are approximate.", "A shell's centre is the mean energy of the middle 80% of its filled states, over all its element's atoms, and its marks are the means around their 10% and 90% points. Its count includes its share of the bonds, so a formally empty shell has one too.", "What a shell has below the lowest energy that is counted, as in the 2s bands of N, O and F, is left out, so its count can be short.", "Energies are from the valence-band top, and states are counted down to −12 eV, or −17 for Tl 6s. A shell may have gaps between its marks, so its centre is a mean and needn't be a level. Weight in a distant band can pull a mark far out, and the centre too.", "The shares of the highest filled and the lowest empty state are means over any states that are degenerate with them. Those within 0.3 eV can differ, since a flatter band nearby can outweigh that state.", "The rest of the states lies in shells that aren't named, such as most elements' outer s, or in no orbital, as between the atoms.", "These states are calculated without spin–orbit coupling, which would split Tl 6p.", "The remaining notes are on the crystal's structure and ground state.", "The gap in r²SCAN+rVV10 is typically 20 to 30% too narrow, by our tests."], "values": {"filled_shells": {"Tl 6s": {"electrons_per_atom": 1.7, "centre_eV": -4.28, "lower_mark_eV": -7.4, "upper_mark_eV": -1.0}, "Tl 6p": {"electrons_per_atom": 0.9, "centre_eV": -3.75, "lower_mark_eV": -7.3, "upper_mark_eV": -0.8}, "C 2p": {"electrons_per_atom": 1.9, "centre_eV": -5.25, "lower_mark_eV": -7.0, "upper_mark_eV": -3.5}, "N 2p": {"electrons_per_atom": 3.9, "centre_eV": -3.85, "lower_mark_eV": -7.2, "upper_mark_eV": -0.8}}, "shares_within_0.3_eV_of_the_valence_band_top_percent": {"N 2p": 58, "Tl 6s": 28, "Tl 6p": 11, "C 2p": 1, "the rest": 2}, "shares_within_0.3_eV_of_the_conduction_band_bottom_percent": {"Tl 6p": 74, "N 2p": 6, "Tl 6s": 5, "C 2p": 3, "the rest": 11}, "shares_of_the_highest_filled_state_percent": {"N 2p": 64, "Tl 6s": 25, "Tl 6p": 8, "C 2p": 1, "the rest": 2}, "shares_of_the_lowest_empty_state_percent": {"Tl 6p": 77, "N 2p": 7, "Tl 6s": 3, "C 2p": 1, "the rest": 12}}, "structure": {"cell": {"a": 5.347, "b": 6.521, "c": 9.578, "alpha": 98.48, "beta": 98.69, "gamma": 113.68}, "sites": [["Tl", "2i", 0.0819, 0.9394, 0.3201], ["Tl", "2i", 0.3179, 0.6794, 0.9528], ["Tl", "2i", 0.3837, 0.5676, 0.3148], ["C", "1a", 0, 0, 0], ["C", "2i", 0.2683, 0.7361, 0.6399], ["N", "2i", 0.0992, 0.761, 0.7062], ["N", "2i", 0.2156, 0.0085, 0.0734], ["N", "2i", 0.448, 0.7116, 0.5815]], "relaxed_in": "r²SCAN+rVV10", "starting_structure": "a calculated one from the Materials Project"}, "ground_state": {"method": "r²SCAN+rVV10", "program": "our DFT code", "energy_above_hull_meV_per_atom": 83, "magnetic_order": "none"}, "run_times": {"this_property": ["Our DFT code, r²SCAN+rVV10 single point with density of states (15 atoms, 90 k-points, 720-point k-mesh for the density of states): 43 s on 16 vCPUs (AMD EPYC)."]}}